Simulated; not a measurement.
{"formula": "Ba2Cu2Cd2S5", "space_group": "C2/m", "property": "point defect", "of": {"defect": "Mg on Cu's site"}, "method": {"name": "r²SCAN supercell at one k-point, searched from several starting structures in PBEsol, corrected for its size, and set against HSE06's band edges", "program": "VASP 6.6.1, with our DFT code for the band edges and the permittivity, and pydefect 0.10.1 for the correction"}, "notes": ["Charges from +1 to −1 were calculated, in a supercell of 55 atoms whose images lie 10.1 Å apart. There, at one mean-value k-point, away from Γ, VASP relaxed eleven defect structures with PBEsol, and then, with r²SCAN, the best at each charge that the defect held. A relaxation stops, often at its first step in the second functional, once it is predicted to gain under 4 meV more in the first or 8 meV in the second, and that gain is counted. One that runs out of steps may have up to 50 meV left. The size correction (after Kumagai and Oba) uses a static permittivity of 11.6 to 19.9 by axis.", "Only the nearest neighbours are listed, so longer bonds may be left out.", "The remaining notes are on the crystal's structure and ground state.", "r²SCAN puts Cu's and Ag's filled d levels too high, so such a compound's gap is typically 0.6 to 1.1 eV too narrow, and can close."], "caution": "Some of these results are doubtful; see the notes after them.", "values": {"stable_charges": null, "transition_levels": null, "formation_energy_with_fermi_level_at_valence_band_top_eV": null, "formation_energy_with_fermi_level_in_mid_gap_eV": null}, "structure": {"cell": {"a": 14.717, "b": 4.102, "c": 9.204, "beta": 113.58}, "sites": [["Ba", "4i", 0.3298, 0, 0.8038], ["Cu", "4i", 0.3759, 0, 0.4533], ["Cd", "4i", 0.0503, 0, 0.7572], ["S", "2a", 0, 0, 0], ["S", "4i", 0.1285, 0, 0.4409], ["S", "4i", 0.3369, 0, 0.1852]], "relaxed_in": "r²SCAN", "starting_structure": "a calculated one from the Open Quantum Materials Database"}, "ground_state": {"method": "r²SCAN", "program": "our DFT code", "energy_above_hull_meV_per_atom": 9, "magnetic_order": "none"}, "notes_on_the_results": {"notes": ["The band edges are HSE06's, by our DFT code, 2.2 eV apart. Aligned by the mean electrostatic potential, HSE06's valence-band top lies 0.61 eV below r²SCAN's, and its conduction-band bottom 0.09 eV above r²SCAN's, whose gap is 1.49 eV with the supercell's settings. Unless it is said below, a deep level stays put while those edges move, so its depth changes by that edge's shift.", "The defect's levels aren't settled, since at a charge of −1 the whole cell rearranged. Started from the same rearrangement, the perfect supercell gains nothing that matters in PBEsol, so the rearrangement is the defect's own, and reaches too far for this cell.", "The study goes on without counting those runs of the defect, so none of the numbers below is settled. As the Fermi level rises through the gap, the defect's charge goes from +1 to 0, then −1. (+1/0) lies 1.58 eV above the valence-band top and 0.61 eV below the conduction-band bottom: its electron traps itself on and around one Cu (one with 3 S neighbours). That comes from the closed shell's own orbital, counted from the band edge, which avoids the self-interaction that spreads such a carrier. This level moves with that edge, so HSE06's shift is no part of its depth. In our tests an electron that spreads this far over its neighbours came out up to 1 eV deeper than in HSE06, where that charge often wasn't stable. (0/−1) isn't settled: it comes out 1.85 eV above the valence-band top and 0.34 eV below the conduction-band bottom, but would move towards the trapped electron's level by as much as that one is too deep. The crossing (+1/−1) doesn't depend on that, and lies 1.72 eV above the valence-band top. A missing state could only deepen the donor level.", "At a charge of +1, it has 3 S at 2.39 to 2.42 Å and 1 Cu at 2.82 Å, where Cu had 3 S at 2.29 Å, and lies 0.6 Å off the site. At a charge of −1, it has 3 S at 2.46 to 2.52 Å, 1 Cu at 2.64 Å and 1 Cd at 2.93 Å, where Cu had 3 S at 2.29 Å, and lies 0.4 Å off the site. At a charge of 0 the defect has the trapped electron. 23% of its orbital is on one Cu, with 30% in all on three S and 7% on one Mg nearby. The Cu's 3 bonds to S, of 2.25 to 2.28 Å, lengthen by between 0.07 and 0.14 Å. The Cu moves 0.55 Å out of the plane of those three.", "Formation energy, not settled: 1.40 eV with the Fermi level in mid-gap (0.31 eV at the valence-band top and 1.55 eV at the conduction-band bottom), under the conditions of growth that favour the defect most, with chemical potentials, counted from the elements at 0 K, of −2.63 eV for Mg and 0.00 eV for Cu, in equilibrium with elemental Cu, solid CdS from the Materials Project, solid Ba₂CdS₃ from the Materials Project, solid BaCu₃S₃ from Alexandria and solid MgS from the Materials Project. These energies put the crystal 9 meV per atom above its competing phases of other formulas, which is within the functional's error, so it is taken as level with them, which narrows the chemical potentials' range or fixes them.", "At a charge of 0 the defect can capture a hole from the valence-band top, which frees 1.58 eV. Its luminescence isn't settled, since its levels aren't, so these numbers are only for information. The atoms then move, by 8.2 amu^½ Å in mass-weighted distance, and give 0.81 eV to phonons, so the emission peaks at 0.78 eV. Of that relaxation, 0.15 eV is the correction for the cell's size, mostly for the ions' polarisation beyond it. The motion and its forces are only those within the cell. By the forces that set off that motion, the phonons' mean energy is 21 meV, and so the Huang–Rhys factor is 38. That makes the band 0.31 eV wide at half its height in the cold, and 0.49 eV at 300 K. The two states' parabolas cross 0.19 eV up, which is the classical barrier to capture without light. Any error in HSE06's gap passes into these energies.", "At a charge of −1 at least one starting structure didn't settle, or rearranged the whole cell, and is left out.", "These further numbers aren't settled. Another state at a charge of −1 isn't counted, since the whole cell rearranged. If it is counted, then by r²SCAN's own states, at +1, 0 and −1, without the trapped one, (+1/−1) lies 0.62 eV below the conduction-band bottom."], "on_the_method": {"known_error": "Twenty donors' levels were 0.15 eV from measured ones on average, but the seven deeper than 0.1 eV were 0.4 off and the worst 1.4; formation energies were 0.5 eV off for Schottky and Frenkel pairs, nearly all in halides, and a like calculation of neutral oxygen vacancies was 0.8 eV off."}}, "run_times": {"this_property": ["Our DFT code, r²SCAN single point (11 atoms, 36 k-points): 12 s on 4 vCPUs (Intel Xeon).", "Our DFT code, HSE06 single point with band energies (11 atoms, 60 k-points, bands at 5 k-points): 3.1 min on 16 vCPUs (Intel Xeon).", "Our DFT code, r²SCAN single point with band energies (11 atoms, 108 k-points, bands at 4 k-points): 21 s on 4 vCPUs (Intel Xeon).", "Our DFT code, r²SCAN DFPT Γ-point phonons, permittivity and Born charges with their ground state (11 atoms, 108 k-points, further k-points of its own for the field's response): 80 s on 16 vCPUs (AMD EPYC).", "pydefect, finite-size charge corrections, 19 runs: 2 to 3 s each on 4 vCPUs (Intel Xeon), summing to 39 s.", "Its runs, timed or not, include those on the perfect crystal, and any on an element, but not those behind its hull of competing phases."]}}